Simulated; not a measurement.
{"formula": "LaGa6", "space_group": "P4/nbm", "property": "electric field gradients and quadrupole couplings", "method": {"name": "r²SCAN", "program": "dft", "known_error": "In our tests on 74 crystals, 83 quadrupole couplings of various elements lay typically 10% from the measured ones, and within 25% four times in five, though small ones can be far off."}, "notes": ["The gradients are for atoms at rest. Vzz is the tensor's principal value of largest size. A coupling is the size of eQVzz/h, for the isotope's tabulated quadrupole moment Q (Stone, IAEA, INDC(NDS)-0833, 2021). A site's number counts its element's sites in the structure's order.", "The remaining notes are on the crystal's structure and ground state.", "A real form can lie above another if it is made at high pressure or temperature. DFT can also misrank two forms, as r²SCAN puts rutile above anatase, and hcp Co above bcc."], "caution": "Some of these results are doubtful; see the notes after them.", "values": {"sites": {"La": {"Vzz_1e21_V_per_m2": -1.99, "asymmetry": 0.0, "isotope": "139La", "quadrupole_coupling_size_MHz": 9.92, "highest_NQR_line_MHz": 2.13}, "Ga1": {"Vzz_1e21_V_per_m2": 0.31, "asymmetry": 0.0, "Vzz_axis": "along c (towards a neighbouring Ga)", "isotope": "69Ga", "quadrupole_coupling_size_MHz": 1.3, "highest_NQR_line_MHz": 0.649}, "Ga2": {"Vzz_1e21_V_per_m2": -9.39, "asymmetry": 0.37, "Vzz_axis": "towards a neighbouring Ga", "isotope": "69Ga", "quadrupole_coupling_size_MHz": 38.8, "highest_NQR_line_MHz": 19.8}}}, "structure": {"origin_choice": 2, "cell": {"a": 6.084, "c": 7.687}, "sites": [["La", "2c", 0.75, 0.25, 0], ["Ga", "4g", 0.25, 0.25, 0.161], ["Ga", "8m", 0.0186, 0.9814, 0.3422]], "relaxed_in": "r²SCAN", "starting_structure": "a calculated one from the Materials Project"}, "ground_state": {"method": "r²SCAN", "program": "dft", "energy_above_hull_meV_per_atom": 15, "magnetic_order": "none"}, "notes_on_the_results": {"notes": ["By Löwdin's projections, Ga1's p orbital along the axis of Vzz holds 0.75 electrons, and the two across it 0.77 each on average; Ga2's p orbital along the axis of Vzz holds 0.77 electrons, and the two across it 0.59 each on average. These counts move charge from anions to cations, so they compare only between sites with like neighbours, and to about 0.03 electron. In our tests an imbalance of under 0.2 electron followed the gradient poorly.", "At La, a coarser mesh of k-points may change the gradient by up to a quarter, or by 0.04 × 10²¹ V/m² where it is small.", "The remaining notes are on the crystal's structure and ground state.", "The crystal lies 15 meV per atom above another structure of this formula, one from our own calculations in space group C2/m."]}, "run_times": {"this_property": ["r²SCAN single point with electric field gradients (14 atoms, 640 k-points): 12 s on 16 vCPUs (AMD EPYC).", "r²SCAN single point with electric field gradients (14 atoms, 320 k-points): 18 s on 4 vCPUs (AMD EPYC).", "r²SCAN single point (14 atoms, 320 k-points): 25 s on 4 vCPUs (AMD EPYC).", "Together these used 6.1 vCPU-minutes."]}}